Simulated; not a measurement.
{"formula": "Pb2ZrTiO6", "space_group": "Cm", "property": "electric field gradients and quadrupole couplings", "method": {"name": "r²SCAN", "program": "dft", "known_error": "In our tests on 74 crystals, 83 quadrupole couplings of various elements lay typically 10% from the measured ones, and within 25% four times in five, though small ones can be far off."}, "notes": ["The gradients are for atoms at rest. Vzz is the tensor's principal value of largest size. A coupling is the size of eQVzz/h, for the isotope's tabulated quadrupole moment Q (Stone, IAEA, INDC(NDS)-0833, 2021). A site's number counts its element's sites in the structure's order.", "Spin–orbit coupling is left out, which can move the gradients at and beside Pb. In our tests it moved some heavy elements' by next to nothing, and Bi's in Bi₂Se₃ by over half.", "We haven't compared a gradient at Pb1 and Pb2 with measurement, so the known error doesn't cover it.", "The remaining notes are on the crystal's structure and ground state.", "In a wide-gap oxide of Ti, V, Nb, Ta, Mo or W, the gap in r²SCAN is typically 0 to 15% below the measured edge of absorption, by our tests.", "With spin–orbit coupling a gap in r²SCAN is usually too narrow, so it needn't be nearer the real one than the gap without."], "caution": "Some of these results are doubtful; see the notes after them.", "structure": {"cell": {"a": 5.962, "b": 5.804, "c": 7.983, "beta": 90.44}, "sites": [["Pb", "2a", 0, 0, 0], ["Pb", "2a", 0.001, 0, 0.5207], ["Zr", "2a", 0.4454, 0, 0.2727], ["Ti", "2a", 0.4693, 0, 0.7731], ["O", "2a", 0.3984, 0, 0.0136], ["O", "2a", 0.4001, 0, 0.5399], ["O", "4b", 0.1559, 0.2506, 0.7797], ["O", "4b", 0.1641, 0.2363, 0.2844]], "relaxed_in": "r²SCAN", "starting_structure": "a calculated one from the Alexandria database"}, "values": {"sites": {"Pb1": {"Vzz_1e21_V_per_m2": -24.3, "asymmetry": 0.25}, "Pb2": {"Vzz_1e21_V_per_m2": -20.8, "asymmetry": 0.55}, "Zr": {"Vzz_1e21_V_per_m2": 5.28, "asymmetry": 0.28, "isotope": "91Zr", "quadrupole_coupling_size_MHz": 22.5, "highest_NQR_line_MHz": 6.64}, "Ti": {"Vzz_1e21_V_per_m2": 5.11, "asymmetry": 0.9, "Vzz_axis": "at 53° to its shortest bond (to O)", "isotope": "49Ti", "quadrupole_coupling_size_MHz": 30.5, "highest_NQR_line_MHz": 5.97}, "O1": {"Vzz_1e21_V_per_m2": -1.34, "asymmetry": 0.86, "isotope": "17O", "quadrupole_coupling_size_MHz": 0.827, "highest_NQR_line_MHz": 0.224}, "O2": {"Vzz_1e21_V_per_m2": -1.45, "asymmetry": 0.39, "isotope": "17O", "quadrupole_coupling_size_MHz": 0.895, "highest_NQR_line_MHz": 0.261}, "O3": {"Vzz_1e21_V_per_m2": -0.95, "asymmetry": 0.72, "isotope": "17O", "quadrupole_coupling_size_MHz": 0.589, "highest_NQR_line_MHz": 0.163}, "O4": {"Vzz_1e21_V_per_m2": 2.21, "asymmetry": 0.8, "isotope": "17O", "quadrupole_coupling_size_MHz": 1.37, "highest_NQR_line_MHz": 0.373}}}, "ground_state": {"method": "r²SCAN", "program": "dft", "energy_above_hull_meV_per_atom": 29, "magnetic_order": "none"}, "notes_on_the_results": {"notes": ["Where the asymmetry is near 1, Vzz's sign and axis say little.", "The remaining notes are on the crystal's structure and ground state.", "Another structure of this formula, one from the Materials Project in space group P4mm, lies 8 meV per atom below the crystal."]}, "run_times": {"this_property": ["r²SCAN single point with electric field gradients (10 atoms, 300 k-points): 23 s on 4 vCPUs (AMD EPYC)."]}}